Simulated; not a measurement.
{"formula": "TiMnRu2", "space_group": "Fm-3m", "property": "Mössbauer parameters", "of": {"nucleus": "99Ru"}, "method": {"name": "r²SCAN", "program": "dft", "known_error": "In our tests its isomer shifts missed 11 measured ones by 0.06 mm/s on average, of a range of 1.9."}, "notes": ["The parameters are for atoms at rest. Velocities are for the γ ray of 89.4 keV. The coupling is eQVzz, for the excited level's tabulated quadrupole moment Q of +231 mb (Stone, IAEA, INDC(NDS)-0833, 2021).", "The hyperfine field rests on the calculated magnetic order, leaves out its orbital and dipolar parts, which can be as large, and isn't given as a value. In our tests on two oxides, with parallel spins, it was 0.9 and 2.9 times the measured one.", "The isomer shift is against Ru metal, from the density at the nucleus by a straight line that is fitted to the measured shifts of 11 sites. Four of those are complex ions, which we calculated in salts of our own choice. We haven't compared this nucleus's calculated couplings with measured ones.", "The gradients are those of the magnetic state, whose order, uneven filling of the orbitals or slight distortion can give a site a gradient or an asymmetry that the structure's symmetry forbids.", "The remaining notes are on the crystal's structure and ground state.", "r²SCAN can give a metal moments that are too large, or that the real one lacks, and can choose the wrong order."], "caution": "The crystal's structure or ground state is in some doubt; see the notes after the results.", "values": {"sites": {"Ru": {"isomer_shift_mm_per_s": -0.08, "quadrupole_coupling_mm_per_s": 0.1, "Vzz_1e21_V_per_m2": 1.35, "asymmetry": 0, "Vzz_axis": "along ⟨111⟩ (along its bonds to Mn and Ti)", "contact_hyperfine_field_T": null}}}, "structure": {"cell": {"a": 6.07}, "sites": [["Ti", "4a", 0, 0, 0], ["Mn", "4b", 0.5, 0.5, 0.5], ["Ru", "8c", 0.25, 0.25, 0.25]], "relaxed_in": "r²SCAN", "starting_structure": "a calculated one from the Alexandria database"}, "ground_state": {"method": "r²SCAN", "program": "dft", "energy_above_hull_meV_per_atom": 32, "magnetic_order": "antiferromagnetic"}, "notes_on_the_results": {"notes": ["At Ru the calculation gives a contact hyperfine field of size 8.3 T.", "By Löwdin's projections, Ru's d orbitals hold 7.50 electrons, and dxy + dx²−y² − (dxz + dyz)/2 − dz² is +0.03, with z along the axis of Vzz. These counts move charge from anions to cations, so they compare only between sites with like neighbours, and to about 0.03 electron. A positive imbalance makes Vzz more positive, but uneven p orbitals, which aren't counted, often outweigh it.", "The structure's symmetry would allow no gradient at Ru, but the magnetic order, or a distortion too slight to be shown, breaks that symmetry.", "The remaining notes are on the crystal's structure and ground state.", "In its magnetic order, a distortion strains the crystal by up to 0.4%, which is averaged out in the structure that is given."]}, "run_times": {"this_property": ["r²SCAN single point with electric field gradients, 2 runs (8 atoms, spin-polarised): 46 s (1,728 k-points) and 47 s (4,000 k-points) on 16 vCPUs (Intel Xeon).", "r²SCAN single point (8 atoms, 864 k-points, spin-polarised): 31 s on 16 vCPUs (Intel Xeon).", "Together these used 33 vCPU-minutes."]}}